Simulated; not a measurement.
{"material": "amorphous SiO₂/largely crystalline HfO₂ with an oxide layer of 75% Rb and 25% Nb", "family": "dipole layers between amorphous silica and largely crystalline hafnia", "design": {"dopant": "Nb", "codopant": "Rb", "share": 75}, "added_cations_1e14_per_cm2": {"Nb": 1.81, "Rb": 5.44}, "method": "Learned potentials made this structure. NEP89 quenched the two films, and PET-MAD relaxed them, and then, with every mass set to 25 u, melted the middle of the stack at 5000 K, held it at 3200 K for 4.5 ps, cooled it to 1400 K in 9 ps and then to 100 K, and relaxed it. r²SCAN at 500 eV (PAW, Γ point, dipole correction) then relaxed it for up to 12 steps, towards 0.12 eV/Å. Atoms tagged 0 stayed where the potentials put them, and those tagged 2 moved as one body. The undoped stacks' and crystalline oxides' values were calculated beforehand in the DFT code, with the same PAW files. A threshold shift is the vacuum step of a blank, which is the same stack with a layer of HfO₂, less this stack's.", "check_against_measurements": "This method missed its check: for six elements, differences between mean shifts were 0.32 V off, where 0.25 was allowed and predicting no change gives 0.44. That supports a large change's direction, and not its size. The other quantities are unchecked. No measured shift was compared for Nb. No measured shift was compared for Rb.", "limits": "There is no silicon channel, gate metal or fixed charge, and the layer was put at the interface by hand. The potentials have no explicit long-range electrostatics. PET-MAD's energies favour large dipoles more than r²SCAN's do, so it probably exaggerates differences between layers. The slab's free faces can set its gap. The melt's height is fixed by an assumed volume for each oxide, which the added thickness mostly repeats.", "note": "This is one small glass. Its step scatters from glass to glass by 0.6 to 1.2 V, depending on the layer, so only the mean of many is a prediction. A state's shares are as the DFT code divides it among the atoms, and another division would give other shares.", "zero_of_the_shifts": "The blank only adds HfO₂ to HfO₂, which should shift nothing, yet its vacuum step lies 0.26 ± 0.05 V from that of the stack with no layer, for an unknown cause. So the zero of these shifts is unsure by about that much, and those from the blank were mostly more negative than the measured ones.", "threshold_shift_of_all_cells_V": {"mean": -1.664, "standard_error": 0.115, "cells": 126, "mean_from_the_stack_with_no_layer": -1.396}, "r2SCAN": {"vacuum_step_hafnia_less_silica_eV": 0.276, "slab_gap_eV": 2.833, "highest_filled_state_shares": {"O": 0.92, "Si": 0.05, "Hf": 0.0, "Rb": 0.02, "Nb": 0.01}, "lowest_empty_state_shares": {"O": 0.31, "Si": 0.03, "Hf": 0.0, "Rb": 0.0, "Nb": 0.66}, "threshold_shift_V": -2.106, "largest_force_left_eV_per_angstrom": 0.443, "dopants": {"Nb": {"effective_coordination_number": 4.98, "oxygen_bond_angstrom": 1.941, "share_of_its_oxygens_on_Si": 0.55, "share_of_its_oxygens_on_Hf": 0.36}, "Rb": {"effective_coordination_number": 5.11, "oxygen_bond_angstrom": 2.872, "share_of_its_oxygens_on_Si": 0.63, "share_of_its_oxygens_on_Hf": 0.41}}, "Si_O_Si_bridges": 43, "oxygens_on_one_Si": 10, "O_O_bonds": 0}, "structure_from_the_learned_potentials": {"cell_angstrom": [10.5, 10.5, 29.0], "elements": "O O Si O O Si O O O O Si Si O Si O O Si Si Si O Si O O O Si Si O O O O Si Si O O O O Si O O O O O Si O Si Si O Si O O O O Si O O O O O O O O Si O Si Si Si O O Si O O O O O Hf O O O O O O Hf Hf Hf Hf O Hf Hf O O O O O O O Hf O Hf O O O O O O Hf O Hf Hf O O Hf O Hf O O O O O Hf Hf Hf O O Hf O O O Hf O O O Hf Hf O O Hf O O O O Hf Hf O O O O O Rb Nb Rb Rb Rb O O Rb Nb Rb O O O", "tags": "1001110011011110011100101001010001101000000101000011000101100111111101012112212121111221111122222121122112221122212211111111222211122122121122221111111111111111", "positions_angstrom": [[0.745, 2.249, 10.919], [4.109, 6.675, 7.2], [1.584, 4.051, 7.723], [8.585, 8.384, 11.617], [7.366, 4.903, 10.812], [2.087, 3.059, 10.523], [2.352, 7.379, 5.447], [8.678, 5.124, 7.34], [3.181, 2.152, 9.754], [8.937, 3.491, 9.426], [1.629, 8.667, 6.167], [7.984, 3.386, 10.716], [3.021, 5.828, 17.132], [1.977, 8.714, 9.416], [6.871, 2.26, 10.447], [1.655, 8.47, 7.793], [7.398, 9.168, 8.256], [3.946, 7.468, 11.31], [8.216, 9.896, 11.181], [4.968, 4.021, 13.731], [3.836, 0.393, 6.025], [2.869, 3.189, 7.255], [6.906, 0.064, 11.903], [0.127, 3.354, 7.559], [4.883, 3.972, 15.465], [7.943, 5.652, 5.976], [7.91, 9.407, 5.156], [0.748, 8.579, 10.472], [6.96, 10.434, 7.336], [3.169, 7.709, 9.866], [5.672, 6.67, 7.62], [6.789, 10.482, 5.715], [5.194, 10.15, 5.475], [2.505, 10.23, 9.575], [0.634, 3.02, 16.434], [5.534, 3.272, 6.381], [1.806, 6.45, 13.09], [0.074, 8.82, 5.679], [6.182, 8.06, 8.315], [6.534, 6.389, 6.288], [7.602, 4.289, 5.104], [2.514, 9.981, 5.773], [3.943, 3.288, 6.026], [5.067, 0.407, 10.006], [9.007, 8.393, 5.882], [5.922, 1.141, 11.159], [3.984, 0.674, 7.63], [2.973, 6.073, 6.194], [8.116, 2.613, 7.007], [3.692, 1.853, 5.271], [1.451, 4.277, 18.307], [1.722, 4.213, 9.389], [9.042, 3.619, 7.854], [3.614, 4.779, 5.371], [7.008, 1.477, 5.071], [5.392, 6.737, 10.868], [8.846, 6.849, 5.329], [3.05, 6.26, 12.053], [0.123, 1.65, 13.507], [8.65, 8.45, 7.48], [5.913, 5.393, 8.588], [3.694, 0.735, 9.206], [9.505, 0.349, 11.46], [10.128, 1.794, 12.046], [4.41, 3.475, 12.305], [5.865, 5.331, 10.262], [2.796, 3.426, 11.971], [4.948, 4.201, 10.947], [7.038, 2.917, 5.841], [7.877, 9.802, 9.616], [1.665, 5.462, 6.945], [4.966, 1.908, 12.228], [0.5, 5.982, 23.923], [9.364, 4.207, 18.32], [2.87, 4.251, 19.791], [8.141, 7.723, 21.914], [5.42, 0.728, 22.109], [3.317, 3.586, 15.645], [8.185, 2.472, 23.869], [4.082, 9.5, 20.295], [0.495, 2.482, 23.928], [5.333, 9.463, 18.69], [2.635, 7.725, 19.804], [0.075, 6.071, 18.552], [4.971, 6.115, 17.997], [0.493, 9.485, 23.929], [6.893, 4.223, 23.496], [7.747, 7.547, 19.648], [9.313, 9.62, 20.314], [1.852, 5.552, 14.391], [3.923, 7.968, 18.209], [5.704, 2.788, 16.255], [8.141, 4.221, 21.911], [8.185, 9.468, 23.875], [5.42, 4.228, 22.106], [1.643, 7.733, 23.5], [0.17, 0.73, 22.112], [2.673, 0.756, 19.79], [2.891, 7.739, 21.913], [4.085, 2.387, 20.225], [1.518, 6.003, 20.04], [8.141, 0.72, 21.916], [5.42, 7.731, 22.108], [6.551, 0.532, 18.117], [5.282, 2.248, 18.212], [0.168, 7.733, 22.113], [4.305, 2.478, 22.395], [6.891, 7.723, 23.499], [9.298, 2.41, 20.242], [6.829, 2.603, 19.49], [1.641, 0.733, 23.503], [8.19, 5.967, 23.869], [9.556, 2.477, 22.398], [4.02, 0.635, 18.217], [5.744, 2.476, 23.923], [2.936, 9.484, 23.874], [4.444, 4.117, 18.431], [5.431, 5.402, 16.064], [8.065, 4.189, 19.808], [0.074, 9.527, 18.803], [0.212, 2.49, 18.393], [9.207, 5.99, 20.256], [1.58, 2.5, 19.933], [7.945, 0.731, 19.704], [2.892, 4.231, 21.91], [2.941, 5.983, 23.864], [2.938, 2.486, 23.872], [9.558, 5.977, 22.397], [1.548, 9.511, 20.192], [6.367, 7.788, 18.065], [4.061, 6.065, 20.133], [9.554, 9.48, 22.401], [6.89, 0.723, 23.5], [6.828, 9.39, 20.047], [5.748, 5.976, 23.92], [4.308, 5.98, 22.392], [6.767, 5.673, 19.29], [0.17, 4.228, 22.112], [9.223, 7.803, 18.365], [1.185, 7.866, 18.322], [1.646, 4.23, 23.498], [4.304, 9.48, 22.399], [5.743, 9.476, 23.927], [2.891, 0.737, 21.917], [0.246, 6.379, 12.407], [1.729, 8.1, 13.293], [8.912, 2.96, 11.958], [6.44, 7.709, 13.613], [10.464, 8.331, 12.417], [2.711, 0.356, 13.104], [2.298, 8.25, 15.962], [9.358, 4.299, 14.607], [4.277, 8.688, 12.225], [9.302, 0.714, 18.214], [8.9, 0.661, 15.466], [1.792, 4.651, 16.297], [9.825, 6.405, 9.594], [9.802, 8.992, 13.902], [1.271, 0.621, 18.226], [0.292, 5.858, 16.538]]}, "structure_after_r2SCAN": {"cell_angstrom": [10.5, 10.5, 29.0], "elements": "O O Si O O Si O O O O Si Si O Si O O Si Si Si O Si O O O Si Si O O O O Si Si O O O O Si O O O O O Si O Si Si O Si O O O O Si O O O O O O O O Si O Si Si Si O O Si O O O O O Hf O O O O O O Hf Hf Hf Hf O Hf Hf O O O O O O O Hf O Hf O O O O O O Hf O Hf Hf O O Hf O Hf O O O O O Hf Hf Hf O O Hf O O O Hf O O O Hf Hf O O Hf O O O O Hf Hf O O O O O Rb Nb Rb Rb Rb O O Rb Nb Rb O O O", "tags": "1001110011011110011100101001010001101000000101000011000101100111111101012112212121111221111122222121122112221122212211111111222211122122121122221111111111111111", "positions_angstrom": [[0.665, 2.278, 10.854], [4.109, 6.675, 7.2], [1.584, 4.051, 7.723], [8.511, 8.427, 11.74], [7.253, 4.838, 10.853], [2.027, 3.067, 10.494], [2.352, 7.379, 5.447], [8.678, 5.124, 7.34], [3.155, 2.204, 9.725], [8.87, 3.503, 9.417], [1.629, 8.667, 6.167], [7.879, 3.338, 10.674], [3.153, 6.08, 16.753], [1.947, 8.828, 9.381], [6.77, 2.222, 10.332], [1.655, 8.47, 7.793], [7.398, 9.168, 8.256], [3.956, 7.543, 11.228], [8.146, 9.903, 11.209], [5.06, 4.273, 13.363], [3.836, 0.393, 6.025], [2.869, 3.189, 7.255], [6.853, 0.129, 11.898], [0.127, 3.354, 7.559], [5.051, 4.249, 15.057], [7.943, 5.652, 5.976], [7.91, 9.407, 5.156], [0.696, 8.609, 10.366], [6.96, 10.434, 7.336], [3.311, 8.068, 9.811], [5.672, 6.67, 7.62], [6.789, 10.482, 5.715], [5.194, 10.15, 5.475], [2.289, 10.4, 9.436], [0.853, 3.32, 15.864], [5.534, 3.272, 6.381], [1.711, 6.548, 12.712], [0.074, 8.82, 5.679], [6.182, 8.06, 8.315], [6.534, 6.389, 6.288], [7.602, 4.289, 5.104], [2.514, 9.981, 5.773], [3.943, 3.288, 6.026], [4.939, 0.357, 10.032], [9.007, 8.393, 5.882], [5.822, 1.146, 11.125], [3.984, 0.674, 7.63], [2.973, 6.073, 6.194], [8.116, 2.613, 7.007], [3.692, 1.853, 5.271], [1.462, 4.612, 17.794], [1.688, 4.238, 9.373], [9.042, 3.619, 7.854], [3.614, 4.779, 5.371], [7.008, 1.477, 5.071], [5.367, 6.74, 10.799], [8.846, 6.849, 5.329], [2.874, 6.347, 11.607], [0.045, 1.72, 13.466], [8.65, 8.45, 7.48], [5.913, 5.393, 8.588], [3.605, 0.763, 9.192], [9.498, 0.304, 11.441], [10.083, 1.799, 11.997], [4.351, 3.526, 12.118], [5.805, 5.321, 10.227], [2.723, 3.471, 11.931], [4.794, 4.176, 10.697], [7.038, 2.917, 5.841], [7.842, 9.762, 9.641], [1.665, 5.462, 6.945], [4.909, 1.972, 12.177], [0.684, 6.32, 23.249], [9.418, 4.51, 17.598], [3.013, 4.625, 19.128], [8.324, 8.061, 21.24], [5.604, 1.066, 21.435], [3.524, 3.802, 15.337], [8.368, 2.809, 23.195], [4.237, 9.851, 19.628], [0.679, 2.82, 23.254], [5.524, 9.795, 18.063], [2.799, 8.085, 19.14], [0.244, 6.452, 17.922], [5.184, 6.452, 17.502], [0.677, 9.822, 23.256], [7.076, 4.56, 22.822], [7.96, 7.928, 19.017], [9.476, 9.914, 19.613], [2.06, 5.631, 13.949], [4.143, 8.294, 17.595], [5.986, 3.095, 15.734], [8.324, 4.558, 21.237], [8.368, 9.806, 23.201], [5.603, 4.565, 21.432], [1.826, 8.071, 22.826], [0.354, 1.068, 21.438], [2.845, 1.07, 19.117], [3.074, 8.077, 21.24], [4.266, 2.668, 19.545], [1.698, 6.387, 19.402], [8.324, 1.057, 21.242], [5.603, 8.068, 21.434], [6.733, 0.865, 17.493], [5.445, 2.565, 17.685], [0.352, 8.07, 21.44], [4.488, 2.816, 21.721], [7.075, 8.061, 22.825], [9.494, 2.761, 19.57], [7.014, 2.914, 18.917], [1.824, 1.07, 22.83], [8.373, 6.305, 23.195], [9.739, 2.815, 21.724], [4.188, 0.94, 17.517], [5.927, 2.814, 23.249], [3.12, 9.822, 23.2], [4.689, 4.445, 17.885], [5.589, 5.709, 15.564], [8.212, 4.537, 19.149], [0.248, 9.858, 18.088], [0.332, 2.798, 17.827], [9.39, 6.32, 19.576], [1.77, 2.804, 19.29], [8.124, 1.056, 19.071], [3.075, 4.568, 21.236], [3.125, 6.32, 23.19], [3.122, 2.823, 23.198], [9.741, 6.314, 21.723], [1.69, 9.85, 19.497], [6.586, 8.144, 17.422], [4.238, 6.413, 19.497], [9.737, 9.817, 21.727], [7.073, 1.06, 22.827], [6.989, 9.741, 19.431], [5.931, 6.314, 23.246], [4.492, 6.317, 21.718], [6.938, 6.052, 18.709], [0.353, 4.565, 21.438], [9.396, 8.141, 17.687], [1.38, 8.215, 17.607], [1.829, 4.568, 22.824], [4.487, 9.818, 21.725], [5.926, 9.813, 23.253], [3.074, 1.074, 21.243], [0.116, 6.53, 12.293], [1.707, 8.181, 12.986], [8.789, 2.861, 11.903], [6.489, 7.451, 13.542], [10.456, 8.589, 12.363], [2.367, 1.392, 14.714], [2.904, 8.456, 15.292], [9.138, 4.495, 14.6], [4.339, 8.531, 12.37], [9.458, 1.058, 17.556], [8.273, 0.855, 15.031], [1.927, 4.95, 15.809], [9.696, 6.448, 9.671], [9.991, 9.326, 13.878], [1.449, 0.968, 17.525], [0.438, 6.165, 15.928]]}, "run_times": ["melt and quench of 2 cells with the learned potential PET-MAD, 64 runs (160 atoms): 2,134 to 6,205 s each on 4 vCPUs (AMD EPYC, Intel Xeon).", "r²SCAN relaxation, 126 runs (160 atoms): 122 to 906 s each on 16 vCPUs (AMD EPYC, Intel Xeon).", "HSE06 single point, 4 runs (160 atoms): 405 to 897 s each on 16 vCPUs (AMD EPYC, Intel Xeon)."]}